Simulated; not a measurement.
{"material": "amorphous Sn₅₅Zn₃₄Ga₁₁ oxide", "family": "amorphous oxide semiconductors", "design": {"base": "Sn", "second": "Zn", "second_percent": 34, "third": "Ga", "third_percent": 11, "fourth": null, "fourth_percent": 0}, "nominal_atomic_percent": {"Ga": 4.22, "O": 61.61, "Sn": 21.11, "Zn": 13.05}, "method": "One cell of this glass, which learned potentials quenched from the melt and DFT then relaxed. One cell's values scatter about the glass's. Springs kept the hot anions from pairing. So fast a quench leaves more disorder than a real glass has, and the composition may really crystallise or unmix. VASP then calculated the cells in r²SCAN+rVV10 at one k-point, without spin. A cell counts as relaxed if no force is over 0.15 eV/Å. A learned potential proposes how the ions follow a strain or a field, and directions in which it slides are pinned. That can leave one cell's modulus a fifth too high. The moduli are Voigt's averages, an upper bound. Neighbours are counted within 1.32 times the cation's usual distance to its three nearest anions, and their means are over the cations. The mean bond length averages each kind of bond's median. The formation energy is from the elements' crystals and molecules, whose runs had their own cutoff and k-meshes, with no correction. The electrons' responses are plain r²SCAN's. The spectrum is of independent electrons on a finer mesh, with the empty bands raised by HSE06's shift. Tauc's line is fitted where α is 30,000 to 200,000 per cm, and no gap is given where it ends well below the cells' lowest transitions. The index is at 633 nm, from ε∞ in a finite field, with that spectrum's dispersion.", "check_against_measurements": {"summary": "Against measurements on dense films and bulk glasses of oxides and oxynitrides, this method's mean error, and its root-mean-square error in a change, were: density 1% low and 5% (45 cases); Young's modulus 18% low and 21% (29 cases); index 1% high and 3% (34 cases); dielectric constant κ 3% low and 37% (76 cases); Tauc gap 13% low and 23% (31 cases, and 1 with no value). Over amorphous materials of all sorts, they were 1% high and 2% for 50 bond lengths, and 1% high and 13% for 53 coordination numbers. No formation energy or thermal conductivity was compared.", "properties": {"density": {"bar": "met", "least_change_taken_as_resolved": "12%"}, "Young's modulus": {"bar": "missed, with an error in a change of 21% (23% among films), against a bar of 11% and 64% for predicting no change", "least_change_taken_as_resolved": "26%"}, "refractive index": {"bar": "missed, with an error in a change of 4.1% among films, against a bar of 3.5% and 19% for predicting no change", "least_change_taken_as_resolved": "7%"}, "dielectric constant κ": {"bar": "missed, with an error in a change of 37% (45% among films), against a bar of 15% and 90% for predicting no change", "least_change_taken_as_resolved": "57%"}, "mean bond length": {"bar": "missed, with an error in a change of 2.7% among films, against a bar of 2% and 22% for predicting no change", "least_change_taken_as_resolved": "4%"}, "mean coordination number": {"bar": "missed, with an error in a change of 13% (15% among films), against a bar of 10% and 69% for predicting no change", "least_change_taken_as_resolved": "17%"}}}, "atoms_in_the_cell": {"Ga": 4, "O": 61, "Sn": 21, "Zn": 13}, "density_g_per_cm3": 6.165, "youngs_modulus_gpa": 114.801, "mean_coordination": 5.237, "mean_bond_length_angstrom": 2.035, "formation_energy_ev_per_atom": -1.731, "bulk_modulus_gpa": 100.586, "shear_modulus_gpa": 43.824, "failures": [], "structure_from_the_learned_potential": {"cubic_cell_side_angstrom": 10.764, "positions_angstrom": {"Ga": [[8.645, 2.844, 4.413], [1.771, 2.879, 6.852], [5.39, 6.951, 5.462], [10.234, 4.911, 5.938]], "O": [[1.288, 5.449, 5.462], [9.13, 1.178, 10.566], [6.785, 2.336, 1.103], [7.623, 4.807, 9.533], [0.025, 3.161, 6.514], [9.028, 6.724, 10.634], [3.237, 3.681, 5.953], [6.937, 0.028, 2.637], [4.347, 8.95, 9.177], [9.941, 9.247, 9.637], [2.024, 8.035, 10.35], [10.324, 6.743, 6.602], [3.174, 7.202, 2.26], [5.178, 7.54, 0.356], [9.409, 2.093, 2.834], [1.608, 0.32, 9.917], [2.421, 3.454, 8.522], [7.612, 8.125, 1.429], [4.022, 3.107, 0.108], [4.944, 9.332, 2.813], [1.055, 2.715, 0.886], [6.218, 5.205, 1.057], [5.174, 5.676, 8.938], [7.857, 9.695, 7.309], [5.043, 8.234, 6.726], [2.841, 6.218, 7.8], [9.513, 10.146, 1.865], [0.289, 0.34, 4.207], [0.171, 7.859, 1.857], [8.542, 4.424, 6.836], [8.698, 1.42, 5.599], [1.318, 8.345, 4.493], [6.052, 7.057, 3.728], [3.53, 10.303, 4.883], [2.075, 8.861, 7.428], [6.991, 9.889, 9.896], [7.14, 3.631, 3.856], [1.402, 5.149, 2.496], [5.699, 1.783, 5.28], [3.489, 7.005, 4.996], [7.615, 1.525, 8.153], [7.168, 7.34, 8.799], [9.244, 4.335, 1.425], [4.467, 0.416, 0.156], [10.307, 3.347, 9.274], [5.245, 0.088, 7.599], [3.19, 5.643, 0.12], [1.585, 2.897, 3.771], [1.847, 1.154, 6.191], [10.393, 9.451, 6.48], [3.982, 1.596, 3.08], [4.38, 4.635, 3.445], [10.231, 0.911, 8.078], [6.513, 9.968, 5.044], [9.833, 4.263, 4.224], [5.549, 5.165, 6.302], [0.724, 5.371, 10.578], [2.227, 10.224, 2.498], [5.256, 3.055, 8.406], [8.86, 8.539, 4.152], [7.4, 6.982, 6.184]], "Sn": [[2.578, 4.726, 4.155], [3.664, 7.118, 9.517], [1.671, 7.296, 6.25], [6.11, 8.992, 8.234], [6.9, 0.72, 6.463], [10.599, 0.609, 6.139], [9.575, 4.812, 10.302], [3.113, 8.634, 3.606], [5.27, 0.321, 3.904], [0.055, 3.587, 2.497], [8.663, 10.73, 9.033], [2.186, 0.959, 3.987], [1.618, 6.714, 1.106], [8.959, 8.203, 6.132], [8.298, 1.013, 1.572], [7.04, 8.764, 3.296], [2.229, 3.895, 10.509], [7.124, 5.588, 7.654], [6.975, 6.718, 10.739], [9.501, 8.542, 0.689], [4.05, 4.507, 7.648]], "Zn": [[4.821, 1.322, 9.176], [2.581, 10.706, 0.681], [0.227, 1.619, 10.066], [5.48, 3.684, 4.762], [5.699, 3.968, 10.191], [7.379, 4.011, 2.028], [10.648, 9.299, 3.426], [4.871, 1.951, 1.366], [3.672, 9.771, 6.846], [4.881, 6.175, 2.221], [1.163, 9.399, 9.077], [5.296, 9.476, 0.361], [9.145, 2.793, 7.829]]}}, "structure_relaxed_by_dft": {"cubic_cell_side_angstrom": 10.739, "positions_angstrom": {"Ga": [[8.611, 2.838, 4.414], [1.775, 2.868, 6.826], [5.385, 6.926, 5.445], [10.198, 4.901, 5.919]], "O": [[1.278, 5.421, 5.483], [9.115, 1.2, 10.53], [6.762, 2.362, 1.063], [7.619, 4.772, 9.493], [0.015, 3.112, 6.464], [9.012, 6.71, 10.596], [3.245, 3.678, 5.926], [6.911, 0.042, 2.62], [4.324, 8.945, 9.162], [9.925, 9.226, 9.612], [2.016, 8.032, 10.345], [10.284, 6.733, 6.606], [3.155, 7.182, 2.263], [5.161, 7.523, 0.362], [9.384, 2.085, 2.831], [1.632, 0.338, 9.871], [2.415, 3.458, 8.495], [7.588, 8.104, 1.428], [4.035, 3.086, 0.068], [4.93, 9.307, 2.788], [1.07, 2.709, 0.894], [6.221, 5.192, 1.046], [5.175, 5.669, 8.916], [7.833, 9.671, 7.296], [5.026, 8.21, 6.713], [2.826, 6.207, 7.798], [9.473, 10.132, 1.852], [0.283, 0.349, 4.19], [0.154, 7.839, 1.863], [8.516, 4.409, 6.809], [8.66, 1.4, 5.591], [1.311, 8.316, 4.496], [6.034, 7.036, 3.704], [3.531, 10.269, 4.874], [2.066, 8.836, 7.426], [6.993, 9.848, 9.901], [7.096, 3.599, 3.841], [1.376, 5.156, 2.505], [5.669, 1.77, 5.272], [3.469, 6.951, 4.984], [7.587, 1.525, 8.147], [7.157, 7.322, 8.773], [9.237, 4.314, 1.405], [4.466, 0.415, 0.18], [10.3, 3.353, 9.222], [5.225, 0.095, 7.596], [3.193, 5.634, 0.133], [1.59, 2.9, 3.771], [1.864, 1.131, 6.176], [10.373, 9.436, 6.457], [3.973, 1.603, 3.089], [4.358, 4.61, 3.397], [10.21, 0.902, 8.065], [6.503, 9.934, 5.032], [9.79, 4.274, 4.2], [5.535, 5.142, 6.277], [0.734, 5.359, 10.545], [2.215, 10.198, 2.496], [5.259, 3.041, 8.357], [8.837, 8.515, 4.142], [7.383, 6.959, 6.161]], "Sn": [[2.575, 4.753, 4.147], [3.658, 7.111, 9.505], [1.657, 7.276, 6.254], [6.086, 8.973, 8.23], [6.868, 0.72, 6.461], [10.575, 0.625, 6.122], [9.564, 4.805, 10.264], [3.103, 8.61, 3.604], [5.258, 0.314, 3.893], [0.06, 3.573, 2.501], [8.643, 10.706, 9.014], [2.182, 0.958, 3.985], [1.604, 6.7, 1.106], [8.93, 8.194, 6.119], [8.271, 1.029, 1.553], [7.023, 8.743, 3.286], [2.244, 3.884, 10.487], [7.098, 5.57, 7.632], [6.956, 6.707, 10.709], [9.473, 8.526, 0.684], [4.046, 4.501, 7.634]], "Zn": [[4.784, 1.326, 9.177], [2.585, 10.666, 0.671], [0.246, 1.626, 10.026], [5.428, 3.661, 4.74], [5.783, 3.883, 10.168], [7.382, 4.032, 2.037], [10.618, 9.278, 3.416], [4.848, 1.968, 1.381], [3.649, 9.761, 6.847], [4.866, 6.157, 2.19], [1.15, 9.386, 9.059], [5.308, 9.463, 0.423], [9.112, 2.78, 7.809]]}}, "run_times": ["melt and quench on the learned potential PET-MAD-S 1.6 (with VASP's single points, to correct its pressure), 6 runs (99 atoms): 2,349 to 5,629 s each on 16 vCPUs (AMD EPYC, Intel Xeon).", "r²SCAN+rVV10 relaxation in VASP, 6 runs (99 atoms): 816 to 1,371 s each on 16 vCPUs (AMD EPYC, Intel Xeon).", "r²SCAN response to a field in VASP, 4 runs (99 atoms): 1,344 to 4,591 s each on 16 vCPUs (AMD EPYC, Intel Xeon).", "r²SCAN+rVV10 force constants in VASP, 4 runs (99 atoms): 1,485 to 1,866 s each on 16 vCPUs (AMD EPYC).", "r²SCAN+rVV10 elastic constants in VASP, 6 runs (99 atoms): 2,268 to 4,116 s each on 16 vCPUs (AMD EPYC, Intel Xeon).", "HSE06 levels in VASP, 4 runs (99 atoms): 343 to 951 s each on 16 vCPUs (AMD EPYC).", "r²SCAN optical spectrum in VASP, 4 runs (99 atoms): 1,143 to 2,379 s each on 16 vCPUs (AMD EPYC, Intel Xeon)."]}